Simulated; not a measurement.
{"formula": "Au7Zn2", "space_group": "P-3m1", "property": "Bader charges", "method": {"name": "r²SCAN, with Bader's analysis of the density", "program": "our DFT code", "known_error": "In our tests on over 100 crystals, our DFT code's and VASP's mean charges of an element differed by 0.01 e in the median, and by about 0.3 e at most, in perchlorates, where our DFT code's match a calculation with all the electrons."}, "notes": ["Sites are numbered by element in the order of the structure's list, and are given only where an element's atoms differ by 0.05 e or more.", "A Bader charge is not an oxidation state: in a salt it's usually smaller, and in an alloy it also counts how the atoms share the space.", "Our own script averages the atoms' charges, and gives any maximum of the density on a bond between two like atoms of a non-metal or metalloid to those atoms.", "Electrons between the atoms, as in an electride, count as an atom's unless the density has a maximum there.", "The values leave out spin–orbit coupling."], "structure": {"cell": {"a": 4.558, "c": 8.42}, "sites": [["Au", "1a", 0, 0, 0], ["Au", "2c", 0, 0, 0.3309], ["Au", "2d", "1/3", "2/3", 0.1868], ["Au", "2d", "1/3", "2/3", 0.5514], ["Zn", "2d", "1/3", "2/3", 0.8705]], "relaxed_in": "r²SCAN", "starting_structure": "a calculated one from the Alexandria database"}, "values": {"mean_charges_e": {"Au": -0.2, "Zn": 0.7}, "charges_of_unlike_sites_e": {"Au1": -0.31, "Au2": -0.08, "Au3": -0.36, "Au4": -0.1}, "mean_basin_volumes_Å3": {"Au": 18.4, "Zn": 11.2}}, "ground_state": {"method": "r²SCAN", "program": "our DFT code", "energy_above_hull_meV_per_atom": 39, "magnetic_order": "none"}, "run_times": {"this_property": ["Our DFT code, r²SCAN single point with Bader charges (9 atoms, 726 k-points): 28 s on 4 vCPUs (AMD EPYC)."]}}